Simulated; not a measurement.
{"film": "amorphous In–Zn oxide (In:Zn = 5:1)", "defect": "a doubly ionised oxygen vacancy", "series": "Oxygen vacancies in whole cells of amorphous In–Ga–Zn oxides, from film to film", "method": "Plane-wave PAW DFT in our DFT code, at the one k-point (¼, ¼, ¼) and at the film's own fixed lattice. r²SCAN found the structures, with the middle of a smooth cutoff at 330 eV in the searches and then at 540 eV. HSE06, DD-PBE0 and HISS are single points at those structures, at 510 eV. DD-PBE0 has 1/ε∞ = 0.244 of exact exchange, by the film's calculated ε∞, and HISS is a double range-separated hybrid. An even number of electrons was relaxed without spin, and then tested for a lower magnetic state in r²SCAN, but not in the hybrids. \"HSE06, relaxed\" has each structure converged again in HSE06. The search alone was at the k-point (½, ½, ½). A site is named by the metals about its O in the perfect film. A vacancy's site is the O's place that is left over when all O are matched to those by the least movement. The vacancy was relaxed at every O, and again with each near O halfway into it. Further starts came from a learned potential, which relaxed nine hard shakes at every O, and annealed the 16 lowest sites for 16 ps at up to 900 K. The neutral vacancy was relaxed at every O and about the lowest ionised forms, with metals drawn together, but had no anneal of its own, which may raise the level. A neutral form counts only if it keeps its electrons, though one that gives them to the conduction band may lie lower. A minimum or a hop wasn't kept if its atoms that move over 0.5 Å (16 or more, for a neutral form) form a chain across the cell, and so join their own images. A glass can relax for good when it's disturbed. So at low or limiting minima the defect was undone and the film relaxed, and any gain of over 0.05 eV was added back there, and at each minimum that is nearer to that film than to the first. That test can miss a gain, so a low site may still owe some of its depth to one. It can also find a gain that a form hadn't taken, which puts that form too high. A vacancy's O was put back in its own place and in other holes, 24 of them for the lowest sites. A minimum's chain across the cell was counted from the first film. But once the search had ended, up to two refused minima of charge +2 were tested further, if they lay over 0.05 eV under the lowest and had no chain as counted from a film that had relaxed for good. Each was kept if it stayed that low after more tests for a gain, and also after allowing for its change against plain vacancies in a cell four times as large. A gain that those tests found was also added back at any kept minimum that is nearer to its film than to every earlier one. The table's energies are r²SCAN single points at 540 eV on the search's structures. An O's lowest minimum may also be one that the search for hops came upon, and the low sites were searched hardest. The cell's lowest were relaxed again at 540 eV. A linear fit of ours, of the hybrids' energies to interatomic distances, then picked any further minima of charge +2 that a hybrid might put under the lowest, and up to three of those were converged too. One was passed over if it lay in another relaxed film, or if its own or a neighbour's undoing showed a gain in r²SCAN, or by that fit one of over half its depth in a hybrid. No value is the fit's. A formation energy has the Fermi level at the same method's conduction edge, with the atoms at rest, counts O from ½O₂ and H from ½H₂, and has Kumagai and Oba's correction for a charge's images, as the mean over the cell's converged structures at that charge. The level is the Fermi level at which the lowest forms that were found at the two charges tie, wherever they lie in the cell. It's counted from that edge, so one in the gap is negative. Lengths, charges and harmonic wavenumbers are r²SCAN's. In, Ga and Zn count as bonded to O within 2.65, 2.35 and 2.5 Å, and to H within 2.45, 2.2 and 2.25. A bond to O is broken or made if it passes that by 0.15 Å on both sides.", "film's_making": "The film is modelled by 7 cubic, periodic and stoichiometric cells of 174 atoms, with no surface and no hydrogen of their own. A learned potential cooled each from a melt, at 30 K/ps from 1,900 to 700 K, at no pressure. Most compositions were cooled more slowly, but those like this one then tend to crystallise. 1 more of this film's cells was dropped for beginning to crystallise. r²SCAN relaxed the cells to zero pressure, though a cube keeps a shear stress of about 1 GPa, and aged them: it put a vacancy (neutral, and +2) or a proton at each O, or a hydride beside each metal atom, relaxed, undid that and relaxed again, and kept any form that was over 0.04 eV lower with no O–O or metal–metal bond. A wider search can still find lower ones. A sputtered or ALD film isn't made so, and its structure may differ.", "known_errors": "In six cells of different compositions, r²SCAN's search for the ionised vacancy went on with more starts at every O, about 65% more hops and a longer anneal at 1,000 K, which lowered the lowest site in two, by 0.05 and 0.15 eV (2 and 10% of the long-range barrier). None of those cells was of lowered density. A minimum that is nearer to several relaxed films than to the first takes the greatest of their gains, which may be too much. At the search's own sites every method takes r²SCAN's gain, which the lowest has in about a third of the cells. Some of a site's depth in a hybrid may be a gain of the film's that r²SCAN lacks. The remaining tests were of defects at single sites in such films. Forms in five compositions were relaxed again in cells eight times as large, in r²SCAN at the lower cutoff and with no new search. Some bare vacancies then gave their electrons to the band, and fell by 0.4 to 1.5 eV (30% of r²SCAN's gap or more), so the small cell can hold forms that a film wouldn't. They were all three neutral ones whose filled level lay within 0.3 eV of the conduction edge, three of 13 from there to 0.7, and seven of nine at +1 within 0.6, but none of 13 deeper forms. With electrons kept at the defect, 39 levels moved by 0.05 eV (root mean square; 4% of that gap), and 81 formation energies by 0.06, but 20 others, in which more than five atoms move over 0.5 Å, by 0.18 (15%). At the same structures, 16 r²SCAN levels differed in VASP by 0.04 eV, and 40 formation energies by 0.07 (root mean squares; 3 and 5% of the gap). From each method's conduction edge, 29 levels lay on average 0.57 eV higher in r²SCAN than in the RPA with G₀W₀'s edge, and 0.40 higher in HSE06 (19 and 14% of G₀W₀'s gap). DD-PBE0's and HISS's differed from the RPA's by 2 and 5% of it (root mean squares), though their gaps are 17% wider.", "lab_check": "We found no measured thermodynamic level or formation energy of this defect in an amorphous film, so those and their trends with composition are unchecked. In crystalline ZnO, each method makes the vacancy deep, with no stable +1 charge, as is observed. Its filled level's depth there was 32% (1.0 eV) less than its absorption peak's energy in HSE06, which misses our bar of 0.8 eV, and 9 to 11% less in DD-PBE0 and HISS. With no bar set, 53 neutral vacancies' filled levels in amorphous InGaZnO₄ were compared with the mean optical depths of states in two sorts of transistor, which were put down to vacancies only by comparison with DFT. On average HSE06's were 17 and 31% too shallow, DD-PBE0's 36 and 13% too deep, and HISS's within 15%. HSE06's gap of amorphous InGaZnO₄ is 21% under measured ones, and DD-PBE0's and HISS's are 8 to 9% over.", "cell": {"name": "cell 5", "atoms": "In60 Zn12 O102", "side_Å": 13.24, "film's_density_g/cm³": 6.63, "defects_per_cm³": "4e+20"}, "table_in_r²SCAN": {"columns": "the O that was taken out and its metals; after a plain relaxation, the O whose place is vacant, the furthest move of an atom in Å and the energy; and the energy of the lowest minimum that was found with the first O's place vacant. Energies are in eV, over the table's lowest.", "rows": ["72 In3 72 1.4 1.02 1.02", "73 In4 73 0.5 0.99 0.73", "74 In4 74 0.9 2.03 2.03", "75 In2Zn2 75 1.4 1.85 1.85", "76 In2Zn 113 2.7 0.01 none", "77 In4 77 0.6 1.66 1.66", "78 In4 78 0.6 2.04 2.04", "79 In3 144 1.9 1.18 1.51", "80 In2Zn2 80 0.5 0.47 0.31", "81 In2Zn2 81 0.4 1.84 1.61", "82 In4 82 0.7 1.31 1.31", "83 In3Zn 83 0.7 1.14 0.07", "84 In3 84 0.6 0.44 0.37", "85 In3 113 2.6 0.01 none", "86 In4 86 0.3 2.17 1.85", "87 In4 87 0.6 1.03 0.83", "88 In3Zn 80 2.9 0.31 none", "89 In4 89 1.1 1.43 1.08", "90 In4 90 0.9 0.88 0.55", "91 In4 91 0.5 1.96 1.96", "92 In3 137 2.3 0.79 1.59", "93 In3Zn 93 0.6 1.01 1.01", "94 In4 139 2.9 0.28 1.45", "95 In3 95 0.9 1.52 1.12", "96 In3 96 0.7 1.17 1.17", "97 In4 97 0.9 1.55 1.55", "98 In2Zn 98 0.9 1.08 1.08", "99 In4 99 1.4 1.22 1.04", "100 In4 158 1.6 1.16 none", "101 In3 101 0.7 0.84 0.83", "102 In2Zn2 102 0.5 1.35 1.35", "103 In3Zn 103 1.0 0.43 0.29", "104 In3 104 0.8 2.27 2.27", "105 In4 113 3.2 0.30 2.05", "106 In4 106 1.4 0.97 0.97", "107 In3Zn 107 0.9 1.72 1.72", "108 In4 80 2.7 0.31 1.44", "109 In3Zn 109 1.4 1.67 1.67", "110 In3 110 0.5 1.74 1.66", "112 In4 112 0.9 1.72 1.72", "113 In3Zn 113 1.1 0.01 0.01", "114 In3Zn 114 1.6 0.85 0.48", "115 In2Zn 115 0.8 0.83 0.67", "116 In3Zn 116 0.7 1.26 1.25", "117 In3Zn 117 0.6 2.65 2.65", "118 In3Zn 118 0.5 1.55 1.55", "119 In3 119 0.8 0.95 0.66", "120 In4 120 0.4 1.18 1.18", "121 In2Zn2 121 0.4 1.18 1.17", "122 In3Zn 122 1.0 1.52 1.52", "123 In3 123 1.0 0.81 0.76", "124 In4 124 1.2 1.04 1.04", "125 In4 170 2.4 1.10 2.00", "126 In3 126 1.3 1.00 0.99", "127 In2Zn 127 0.7 1.41 1.41", "128 In3Zn 128 1.4 1.11 0.26", "129 In4 153 2.2 0.40 none", "130 In3Zn 130 1.0 1.93 1.93", "131 In3Zn 131 0.7 1.13 1.13", "132 In3Zn 132 0.7 1.45 1.45", "133 In3Zn 133 1.1 0.30 0.12", "134 In4 134 1.5 0.76 0.52", "136 In3 136 1.0 0.47 0.00", "137 In4 137 1.9 0.77 0.77", "138 In3Zn 138 1.4 0.72 0.65", "139 In3 139 1.5 0.34 0.28", "140 In4 140 0.6 1.86 1.86", "141 In3Zn 141 1.0 0.56 0.48", "142 In3Zn 146 1.5 0.66 2.19", "143 In2Zn2 143 0.8 1.47 1.47", "144 In4 128 1.5 1.03 0.28", "145 In4 145 0.4 1.10 0.29", "146 In3 146 1.0 0.66 0.66", "147 In3Zn 147 0.7 1.03 1.03", "148 In4 148 1.1 1.57 1.57", "149 In2Zn2 149 0.6 1.60 1.59", "150 In4 150 1.0 1.48 1.48", "151 In3 151 0.6 0.99 0.97", "152 In4 152 1.0 1.48 1.48", "153 In3 153 0.9 0.40 0.40", "154 In4 154 0.5 1.52 1.46", "155 In3Zn 155 0.8 1.38 1.38", "156 In3 156 1.3 1.39 1.15", "157 In4 157 0.5 1.39 1.17", "158 In3Zn 158 1.6 0.56 0.40", "159 In3 84 1.6 0.38 1.32", "160 In2Zn 160 0.6 1.30 1.19", "161 In4 161 0.9 2.55 2.55", "162 In4 162 1.2 1.12 1.12", "163 In3 163 1.1 0.62 0.51", "164 In3Zn 164 0.9 0.53 0.38", "165 In4 138 1.6 0.72 none", "166 In4 166 0.4 1.12 1.00", "167 In3Zn 167 0.7 0.94 0.91", "168 In4 168 1.0 0.90 0.90", "169 In2Zn3 169 0.6 0.48 0.38", "170 In3Zn 170 0.7 1.27 0.97", "171 In3 171 1.1 1.63 1.63", "172 In3Zn 172 0.8 1.46 1.46", "173 In4 173 0.7 1.28 1.28"], "after_a_plain_relaxation": {"mean_eV": 1.12, "standard_deviation_eV": 0.55, "mean_by_metals_eV": {"In3": "0.94 at 22 sites", "In2Zn": "0.97 at 6 sites", "In3Zn": "1.09 at 28 sites", "In4": "1.25 at 38 sites", "In2Zn2": "1.39 at 7 sites"}}}, "cell's_gap_eV": {"r²SCAN": 0.74, "HSE06": 1.79, "DD-PBE0": 2.41, "HSE06, relaxed": 1.85}, "lowest_at_charge_+2": [{"site": "O 136 (In3)", "its_metals_in_the_perfect_film_(and_how_many_O_each_has)": "In at 2.04 Å (5 O), In at 2.11 Å (6 O), In at 2.12 Å (5 O)", "film's_change": {"furthest_move": "O by 1.38 Å", "move_over_0.5_Å": "8 O and 1 Zn", "bonds_broken": "4 In–O and 3 Zn–O", "bonds_made": "5 In–O and 1 Zn–O"}, "formation_energy_eV": {"r²SCAN": 1.1}, "notes": ["Here or in a minimum beside it the film itself has relaxed for good, for which 0.10 eV, from the search, was added to every method's energy."]}, {"site": "O 113 (In3Zn)", "its_metals_in_the_perfect_film_(and_how_many_O_each_has)": "Zn at 2.05 Å (5 O), In at 2.16 Å (5 O), In at 2.30 Å (5 O), In at 2.34 Å (6 O)", "film's_change": {"furthest_move": "O by 1.11 Å", "move_over_0.5_Å": "1 O and 1 In", "bonds_broken": "1 In–O", "bonds_made": "3 In–O and 1 Zn–O"}, "formation_energy_eV": {"r²SCAN": 1.1, "DD-PBE0": 1.58}, "notes": ["Here or in a minimum beside it the film itself has relaxed for good, for which 0.29 eV, from the search, was added to every method's energy."]}, {"site": "O 136 (In3)", "its_metals_in_the_perfect_film_(and_how_many_O_each_has)": "In at 2.04 Å (5 O), In at 2.11 Å (6 O), In at 2.12 Å (5 O)", "film's_change": {"furthest_move": "O by 1.33 Å", "move_over_0.5_Å": "3 O", "bonds_broken": "2 In–O", "bonds_made": "1 In–O"}, "atoms_within_3.5_Å_xyz": "O 0.55 1.42 -1.30; In -1.44 1.29 -0.88; In 2.20 0.25 -0.76; In -1.15 -0.44 2.00; O -2.02 -0.65 -1.09; O 0.83 -1.04 2.05; O -1.52 1.58 1.19; O 2.33 -1.91 -0.17; O -1.51 -2.60 1.35; O 3.26 0.42 1.10", "formation_energy_eV": {"r²SCAN": 1.17, "HSE06": 1.32, "DD-PBE0": 1.88, "HISS": 2.45, "HSE06, relaxed": 1.4}}], "lowest_at_charge_0,_from_243_starts": [{"site": "O 101 (In3)", "trapped_electrons": {"of_the_highest_filled_level": "In with 4 O has 24% (and gains 0.69 e), In with 5 O has 8% (and gains 0.20 e)", "closest_of_those_metals": "In–In at 3.07 Å, against 3.39 in the perfect film"}, "film's_change": {"furthest_move": "O by 0.68 Å", "move_over_0.5_Å": "1 O"}, "formation_energy_eV": {"r²SCAN": 2.37, "HSE06": 2.18, "DD-PBE0": 2.21, "HISS": 2.67, "HSE06, relaxed": 2.18}, "notes": ["Here, in r²SCAN and HSE06, the highest filled level lies over the conduction edge or within 0.3 eV of it, so in a larger cell the band may take its electrons."]}, {"site": "O 171 (In3)", "trapped_electrons": {"of_the_highest_filled_level": "In with 3 O has 19% (and gains 0.63 e), In with 4 O has 14% (and gains 0.42 e)", "closest_of_those_metals": "In–In at 2.97 Å, against 3.58 in the perfect film"}, "film's_change": {"furthest_move": "In by 0.46 Å"}}, {"site": "O 85 (In3)", "trapped_electrons": {"of_the_highest_filled_level": "In with 4 O has 15% (and gains 0.66 e), In with 4 O has 10% (and gains 0.40 e)", "closest_of_those_metals": "In–In at 2.92 Å, against 3.47 in the perfect film"}, "film's_change": {"furthest_move": "In by 0.41 Å", "bonds_made": "1 In–O"}, "notes": ["Converging it again in HSE06 moved an atom by 0.6 Å, to another structure, whose energy is the one given."]}], "level_(+2/0)_from_the_conduction_edge_eV": {"r²SCAN": 0.64, "HSE06": 0.59, "DD-PBE0": 0.31, "HISS": 0.43, "HSE06, relaxed": 0.52}, "methods_agree_on_its_sign": true, "notes": ["The defect was undone at 80 minima of charge +2, and gains of up to 0.45 eV were added back at 38 of all 492."], "run_times": ["rough r²SCAN relaxations of a search, in our DFT code, 122 runs (173 atoms): 254 to 2,045 s each on 4 vCPUs (AMD EPYC, Intel Xeon).", "relaxations with a learned potential, and not DFT, 2 runs (173 atoms): 75 to 81 s each on one shared H100.", "anneals by molecular dynamics, and relaxations with a learned potential, and not DFT, 2 runs (173 atoms): 381 to 384 s each on one shared H100.", "r²SCAN single points at the search's sites, with the search for lower states, in our DFT code, 7 runs (173 atoms): 22 to 97 s each on one H100.", "r²SCAN relaxation and single point, in our DFT code, 14 runs (173 to 174 atoms): 160 to 641 s each on 8 vCPUs (AMD EPYC, Intel Xeon).", "single points in HSE06, DD-PBE0, HISS, with the search for lower states, in our DFT code, 25 runs (173 atoms): 42 to 97 s each on one H100.", "HSE06 relaxation and single point, in our DFT code, 13 runs (173 atoms): 23 to 48 s each on one H100.", "single points in HSE06, DD-PBE0, HISS, with the search for lower states, in our DFT code (174 atoms): 54 s on one H200.", "HSE06 relaxation and single point, in our DFT code (174 atoms): 20 s on one H200.", "rough r²SCAN relaxations of a search, in our DFT code (174 atoms): 108 s on 8 vCPUs (AMD EPYC).", "single points in r²SCAN, HSE06, DD-PBE0, HISS, with the search for lower states, in our DFT code (174 atoms): 153 s on one H200.", "single points in HSE06, with the search for lower states, in our DFT code (174 atoms): 43 s on one H200.", "the whole cell's rough r²SCAN force constants, by finite differences, in our DFT code, 21 runs (173 atoms): 144 to 257 s each on one H100.", "r²SCAN saddle search and single point, in our DFT code, 12 runs (173 atoms): 207 to 948 s each on 8 vCPUs (AMD EPYC, Intel Xeon).", "HSE06 saddle search and single point, in our DFT code, 12 runs (173 atoms): 32 to 99 s each on one H100.", "the molecule O₂ in each method, in our DFT code (2 atoms): 76 s on one H200."]}